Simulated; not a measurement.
{"formula": "Sc2PTe2", "space_group": "R-3m", "property": "electric field gradients and quadrupole couplings", "method": {"name": "r²SCAN+rVV10", "program": "dft", "known_error": "In our tests on 74 crystals, 83 quadrupole couplings of various elements lay typically 10% from the measured ones, and within 25% four times in five, though small ones can be far off."}, "notes": ["The gradients are for atoms at rest. Vzz is the tensor's principal value of largest size. A coupling is the size of eQVzz/h, for the isotope's tabulated quadrupole moment Q (Stone, IAEA, INDC(NDS)-0833, 2021).", "Spin–orbit coupling is left out, which can move the gradients at and beside Te. In our tests it moved some heavy elements' by next to nothing, and Bi's in Bi₂Se₃ by over half."], "caution": "Some of these results are doubtful; see the notes after them.", "structure": {"cell": {"a": 3.801, "c": 30.294}, "sites": [["Sc", "6c", 0, 0, 0.3832], ["P", "3a", 0, 0, 0], ["Te", "6c", 0, 0, 0.2208]], "relaxed_in": "r²SCAN+rVV10", "starting_structure": "a calculated one from the Alexandria database"}, "values": {"sites": {"Sc": {"Vzz_1e21_V_per_m2": -0.95, "asymmetry": 0.0, "Vzz_axis": "along c", "isotope": "45Sc", "quadrupole_coupling_size_MHz": 5.06, "highest_NQR_line_MHz": 1.08}, "P": {"Vzz_1e21_V_per_m2": -0.51, "asymmetry": 0.0}, "Te": {"Vzz_1e21_V_per_m2": -14.2, "asymmetry": 0.0}}}, "ground_state": {"method": "r²SCAN+rVV10", "program": "dft", "energy_above_hull_meV_per_atom": 125, "magnetic_order": "none"}, "notes_on_the_results": {"notes": ["At P and Te, a coarser mesh of k-points may change the gradient by up to a quarter, or by 0.04 × 10²¹ V/m² where it is small."]}, "run_times": {"this_property": ["r²SCAN+rVV10 single point with electric field gradients, 2 runs (5 atoms): 7 s (2,000 k-points) and 8 s (3,456 k-points) on 16 vCPUs (AMD EPYC)."]}}